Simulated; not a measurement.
{"formula": "CaZr4S8", "space_group": "C2/m", "property": "band gap", "method": {"name": "HSE06, without phonons or spin–orbit coupling", "program": "dft", "known_error": "In our tests HSE06 closed several narrow gaps, of up to 0.3 eV, and an optical one of 0.75 eV. A zero can also be false where the real crystal has a lower symmetry."}, "notes": ["The calculation keeps the crystal's symmetry, so it could miss a gap that needs orbitals or charges to order, or atoms to pair."], "values": {"band_gap_eV": 0.0}, "structure": {"cell": {"a": 12.631, "b": 7.302, "c": 9.259, "beta": 132.14}, "sites": [["Ca", "2a", 0, 0, 0], ["Zr", "4h", 0, 0.2558, 0.5], ["Zr", "4i", 0.2612, 0, 0.5186], ["S", "4i", 0.0177, 0, 0.7105], ["S", "4i", 0.4712, 0, 0.2769], ["S", "8j", 0.2244, 0.2434, 0.2789]], "relaxed_in": "r²SCAN", "starting_structure": "a calculated one from the Alexandria database"}, "ground_state": {"method": "r²SCAN", "program": "dft", "energy_above_hull_meV_per_atom": 14, "band_gap_eV": 0.0, "magnetic_order": "none"}, "notes_on_the_results": {"notes": ["The remaining notes are on the crystal's structure and ground state.", "The crystal lies 14 meV per atom above another structure of this formula, one built by analogy with a form of CaTi₄S₈, in space group R-3m."]}, "run_times": {"this_property": ["HSE06 single point with band energies (13 atoms, 45 k-points, bands at 8 k-points): 29 s on 16 vCPUs (AMD EPYC)."]}}